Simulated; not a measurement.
{"formula": "KTl2CrF6", "space_group": "Fm-3m", "property": "effective masses", "method": {"name": "r²SCAN+U without spin–orbit coupling or phonons, as the bare bands' conductivity masses, averaged over each edge's carriers at 300 K", "program": "The DFT code and BoltzTraP2 26.3.1"}, "notes": ["The distance to the next band is the least at one k-point, among the states within 0.1 eV of the edge.", "A density-of-states mass is that of one band with both spins which would hold as many carriers.", "Spin–orbit coupling on its heavy atoms can change the masses markedly.", "The moments are held in their order, which a real crystal may have lost at 300 K. Another order, even of nearly the same energy, can halve or double a heavy mass.", "These masses can depend strongly on the U, and with the same U two codes differed by a quarter in one of our tests. Real carriers in such a crystal may hop as small polarons, which are left out.", "The remaining notes are on the crystal's structure and ground state.", "In our tests on five chlorides and bromides, the gap in r²SCAN with a U was up to 1.5 eV too narrow. We have tested no fluoride, whose gap may be several eV too narrow.", "With spin–orbit coupling a gap in r²SCAN+U is usually too narrow, so it needn't be nearer the real one than the gap without.", "r²SCAN+U can choose the wrong magnetic order, or give one to a crystal that really has none."], "caution": "Some of these results are doubtful; see the notes after them.", "values": {"electron_mass_mₑ": 0.54, "electron_density_of_states_mass_mₑ": 0.76, "effective_density_of_conduction_states_at_300_K_per_cm3": 1.7e+19, "conduction_bottom_at": "X", "distance_to_the_next_conduction_band_of_its_spin_eV": 0.88, "distance_to_the_conduction_bottom_of_the_other_spin_eV": 0.15, "hole_mass_mₑ": 12, "hole_density_of_states_mass_mₑ": 22, "effective_density_of_valence_states_at_300_K_per_cm3": 2.6e+21, "valence_top_at": "L", "distance_to_the_next_valence_band_of_its_spin_eV": 0.0, "distance_to_the_valence_top_of_the_other_spin_eV": 1.59}, "structure": {"cell": {"a": 8.803}, "sites": [["K", "4a", 0, 0, 0], ["Tl", "8c", 0.25, 0.25, 0.25], ["Cr", "4b", 0.5, 0.5, 0.5], ["F", "24e", 0.2829, 0, 0]], "relaxed_in": "r²SCAN+U (U = 1 eV on Cr)", "starting_structure": "a calculated one from the Materials Project"}, "ground_state": {"method": "r²SCAN+U", "program": "dft", "energy_above_hull_meV_per_atom": 0, "magnetic_order": "ferromagnetic", "kind_of_order_is_decided_in_this_method": false}, "notes_on_the_results": {"notes": ["The valence band comes within 0.02 eV of its top at X too.", "The remaining notes are on the crystal's structure and ground state.", "The magnetic order is undecided, since the lowest states are too close to rank with confidence.", "The gap depends on the order: in r²SCAN+U and on the same k-points, another state, with opposed spins and no net moment, has a gap that is 0.07 eV wider."], "on_the_method": {"known_error": "We have no test on magnets or on bands as narrow as its holes', whose masses depend strongly on the functional and the U, and whose real carriers often hop as small polarons."}}, "run_times": {"this_property": ["r²SCAN+U single point with band energies, 2 runs (10 atoms, 6×6×6 k-mesh, spin-polarised): 21 s (bands at 20 k-points) and 31 s (bands at 49 k-points) on 4 vCPUs (Intel Xeon).", "r²SCAN+U single point with band energies, 4 runs (10 atoms, 6×6×6 k-mesh, spin-polarised): from 12 s (bands at 107 k-points) to 36 s (bands at 320 k-points) on 16 vCPUs (Intel Xeon), summing to 83 s.", "BoltzTraP2, band interpolation and Boltzmann transport (10 atoms, 5 bands, 209 irreducible k-points): 10 s on 4 vCPUs (AMD EPYC).", "Together these used 26 vCPU-minutes."]}}